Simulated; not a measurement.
{"formula": "RuGe", "space_group": "P2_13", "property": "a calculation that gave no result", "of": "the cohesive energy", "method": {"name": "diffusion Monte Carlo on cohesion, starting from the crystal as relaxed in r²SCAN", "program": "Quantum ESPRESSO 7.5", "in_general": "Fixed-node diffusion Monte Carlo on LDA's orbitals with ccECP pseudopotentials, extrapolated from two supercells and two time steps, without vibrations or spin–orbit coupling. In our tests this set-up missed twelve simple crystals' measurements without zero-point energy (Goldzak et al., 2022) by 0.05 eV per atom on average and 0.12 at most. r²SCAN's average was 0.06. This set-up missed some compounds of Ti or later groups' metals by up to 0.8. Quantum ESPRESSO gives the crystal's orbitals and size corrections, and QMCPACK its energy. The free atoms are QMCPACK's on PySCF's orbitals, or PySCF's alone for H, Li, Be, Na and Mg. Our own scripts extrapolate the energies."}, "notes": ["Its times may leave out other runs that it had begun."], "structure": {"cell": {"a": 4.854}, "sites": [["Ru", "4a", 0.3727, 0.3727, 0.3727], ["Ge", "4a", 0.6639, 0.6639, 0.6639]], "relaxed_in": "r²SCAN", "starting_structure": "a calculated one from the Materials Project"}, "notes_on_the_results": {"notes": ["The calculation failed on RuGe in P2_13. It has almost no gap in LDA, whose orbitals this tool takes, and the tool is set up only for a clear one."]}, "run_times": {"this_calculation": ["Quantum ESPRESSO, LDA ground states without and with the KZK finite-size correction (8 atoms, 4×4×4 k-mesh, 370 Ry cutoff): 3.3 min on 16 vCPUs (AMD EPYC)."]}}